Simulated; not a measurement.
{"formula": "Nb2VGe2", "space_group": "P4/mbm", "property": "electric field gradients and quadrupole couplings", "method": {"name": "r²SCAN", "program": "dft", "known_error": "In our tests on 74 crystals, none a known magnet or with a U, 83 quadrupole couplings lay typically 10% from the measured ones, but small ones can be far off, and in four salts with nearly degenerate d orbitals Fe's Mössbauer splittings were mostly 1.6 to 3 times too large."}, "notes": ["The gradients are for atoms at rest. Vzz is the tensor's principal value of largest size. A coupling is the size of eQVzz/h, for the isotope's tabulated quadrupole moment Q (Stone, IAEA, INDC(NDS)-0833, 2021).", "The gradients are those of the magnetic state, whose order, uneven filling of the orbitals or slight distortion can give a site a gradient or an asymmetry that the structure's symmetry forbids. Where it makes a site's atoms differ, the largest is given. An NQR line leaves out the hyperfine field of that order, which would split it.", "The remaining notes are on the crystal's structure and ground state.", "r²SCAN can give a metal moments that are too large, or that the real one lacks, and can choose the wrong order."], "caution": "Some of these results are doubtful; see the notes after them.", "values": {"sites": {"Nb": {"Vzz_1e21_V_per_m2": 2.16, "asymmetry": 0.24, "Vzz_axis": "along c", "isotope": "93Nb", "quadrupole_coupling_size_MHz": 16.7, "highest_NQR_line_MHz": 2.77}, "V": {"Vzz_1e21_V_per_m2": 0.2, "asymmetry": 0.0, "isotope": "51V", "quadrupole_coupling_size_MHz": 0.252, "highest_NQR_line_MHz": 0.054}, "Ge": {"Vzz_1e21_V_per_m2": 6.14, "asymmetry": 0.13, "isotope": "73Ge", "quadrupole_coupling_size_MHz": 29.1, "highest_NQR_line_MHz": 4.84}}}, "structure": {"cell": {"a": 6.656, "c": 3.609}, "sites": [["Nb", "4g", 0.1686, 0.6686, 0], ["V", "2b", 0, 0, 0.5], ["Ge", "4h", 0.3649, 0.8649, 0.5]], "relaxed_in": "r²SCAN", "starting_structure": "a calculated one from the Alexandria database"}, "ground_state": {"method": "r²SCAN", "program": "dft", "energy_above_hull_meV_per_atom": 77, "magnetic_order": "ferromagnetic"}, "notes_on_the_results": {"notes": ["By Löwdin's projections, Nb's d orbitals hold 4.49 electrons, and dxy + dx²−y² − (dxz + dyz)/2 − dz² is +0.04, with z along the axis of Vzz. These counts move charge from anions to cations, so they compare only between sites with like neighbours, and to about 0.03 electron. A positive imbalance makes Vzz more positive, but uneven p orbitals, which aren't counted, often outweigh it.", "At V and Ge, a coarser mesh of k-points may change the gradient by up to a quarter, or by 0.04 × 10²¹ V/m² where it is small."]}, "run_times": {"this_property": ["r²SCAN single point with electric field gradients, 2 runs (10 atoms, spin-polarised): 41 s (1,152 k-points) and 77 s (2,430 k-points) on 16 vCPUs (AMD EPYC).", "r²SCAN single point (10 atoms, 576 k-points, spin-polarised): 54 s on 16 vCPUs (Intel Xeon).", "Together these used 46 vCPU-minutes."]}}